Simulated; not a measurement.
{"formula": "Au2Te3Se", "space_group": "P-1", "property": "plasma frequency and Fermi velocity", "method": {"name": "r²SCAN+rVV10", "program": "The DFT code and BoltzTraP2 26.3.1", "known_error": "In our tests on 28 metals, its plasma frequencies missed the measured ones by 13% in the median and were mostly too high, most of all in the magnets Fe and FeSn, at 1.7 and 2.6 times the measured."}, "notes": ["BoltzTraP2 interpolated the bands from 16930 irreducible k-points. The sums over the Fermi surface are at 300 K, without spin–orbit coupling. The plasma frequency is Drude's, unscreened. All electrons are taken to have one mean free path λ, which isn't calculated. Correlations that make electrons heavier are left out."], "values": {"plasma_frequency_eV": 4.77, "rms_fermi_velocity_1e5_m_per_s": 7.16, "resistivity_times_mean_free_path_1e-16_ohm_m2": 16.5, "lowest_plasma_frequency_eV": 3.94, "highest_plasma_frequency_eV": 5.32, "resistivity_times_mean_free_path_along_best_axis_1e-16_ohm_m2": 13.8, "resistivity_times_mean_free_path_along_worst_axis_1e-16_ohm_m2": 22.3}, "structure": {"cell": {"a": 6.602, "b": 6.637, "c": 8.369, "alpha": 68.47, "beta": 71.12, "gamma": 65.65}, "sites": [["Au", "2i", 0.2437, 0.2545, 0.3756], ["Au", "2i", 0.2546, 0.2509, 0.8706], ["Te", "2i", 0.06, 0.7242, 0.2925], ["Te", "2i", 0.3969, 0.7837, 0.4818], ["Te", "2i", 0.4458, 0.7853, 0.95], ["Se", "2i", 0.0982, 0.6966, 0.7776]], "relaxed_in": "r²SCAN+rVV10", "starting_structure": "a calculated one from the Alexandria database"}, "ground_state": {"method": "r²SCAN+rVV10", "program": "dft", "energy_above_hull_meV_per_atom": 53, "magnetic_order": "none"}, "notes_on_the_results": {"notes": ["The plasma frequency is 5.32 eV at 26° from a, 4.96 at 19° from c and 3.94 at 21° from the normal to the ac plane, with a root mean square of 4.77. On their own k-mesh, these sums have 0.43 states per eV and atom at the Fermi level.", "The resistivity times λ is 13.8 × 10⁻¹⁶ Ω m² at 15° from a, 15.4 at 18° from [1−1−1] and 22.3 at 21° from the normal to the ac plane, with a harmonic mean of 16.5."]}, "run_times": {"this_property": ["r²SCAN+rVV10 single point with band energies, 35 runs (12 atoms, 168 k-points): from 25 s (bands at 320 k-points) to 2.6 min (bands at 993 k-points) on 16 vCPUs, summing to 34 min.", "BoltzTraP2, band interpolation and Boltzmann transport, 4 runs (12 atoms, 7 bands): from 5 s (141 irreducible k-points) to 37 s (2,836 irreducible k-points) on 4 vCPUs (Intel Xeon), summing to 58 s.", "BoltzTraP2, band interpolation and Boltzmann transport, 2 runs (12 atoms, 7 bands): 2.5 min (7,939 irreducible k-points) and 14 min (16,930 irreducible k-points) on 32 vCPUs.", "Together these used 18 vCPU-hours."]}}